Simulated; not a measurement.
{"formula": "BaSr2(PO4)2", "space_group": "R-3m", "property": "lattice thermal conductivity", "of": {"temperature_K": 300}, "method": {"name": "the phonons' Boltzmann equation with three-phonon, four-phonon and isotope scattering, and wave-like tunnelling between branches, on forces from r²SCAN", "program": "The DFT code, phono3py 4.13 and FourPhonon 1.3, with our own scripts for the force constants", "known_error": "In our test of r²SCAN near 300 K on 44 crystals that are bonded in three dimensions, it lay typically 13% above single crystals' measured values and 50% above polycrystals', and one in ten was off by a factor of 2."}, "notes": ["Ba and Sr are ordered here on sites with like surroundings, over which a real sample may mix them at random. The conductivity is the ordered model's. Scattering by disorder is left out, so the disordered alloy's may be several times lower, above all where it mixes unlike masses.", "The conductivity is a mean over directions, for the perfect lattice as it is at 0 K, whether or not that survives to this temperature.", "The force constants were fitted to the forces in 88 randomly displaced supercells, with Born charges found by perturbation theory with r²SCAN.", "The strongest bonds set the cubic forces' share, which says little of a loosely held atom.", "The carriers' medians are weighted by the heat that each mode carries, and that of the free path needn't be the product of the other two. These medians follow whichever modes still carry the heat, so more scattering can raise them.", "Branches are counted from the lowest at each wavevector.", "The phonons' mesh has 729 wavevectors, and a listed mode's share of the heat is that of all its equivalent wavevectors together. The modes nearest Γ also stand for the longer waves that the mesh misses, so their shares, and those of the lowest frequencies, depend on the mesh. The four-phonon rates are sampled at random, so the lifetime and share of a mode that is scattered mostly that way can be far off.", "Tunnelling between branches is in the conductivity, and is left out of the shares of the heat and of the medians.", "An element's sites are numbered in the order in which the structure lists them.", "Wavevectors q are in the reciprocal axes of the conventional cell.", "The remaining notes are on the crystal's structure and ground state.", "The gap in r²SCAN is typically 20 to 30% too narrow, by our tests."], "values": {"conductivity_W_per_m_K": 1.8, "conductivity_by_axis_W_per_m_K": {"a": 1.8, "b": 1.8, "c": 1.9}, "isotopically_pure_conductivity_W_per_m_K": 1.8, "conductivity_in_100_nm_grains_W_per_m_K": 1.6, "conductivity_by_axis_within_one_100_nm_grain_W_per_m_K": {"a": 1.5, "b": 1.5, "c": 1.6}, "frequency_below_which_heat_is_carried_in_100_nm_grains_cm-1": {"50%": 69, "90%": 204}, "percent_of_heat_by_the_lowest_three_branches_in_100_nm_grains": 59, "lattice_thermal_diffusivity_mm2_per_s": 0.83, "isochoric_heat_capacity_MJ_per_m3_K": 2.2, "heat_carriers": {"median_free_path_nm": 11, "median_speed_km_per_s": 2.8, "median_lifetime_ps": 3.3, "percent_of_heat_capacity_that_carries_half_the_heat": 0.97}, "frequency_below_which_heat_is_carried_cm-1": {"50%": 56, "90%": 185}, "percent_of_heat_by_frequency_cm-1": {"0 to 50": 43, "50 to 100": 26, "100 to 150": 15, "150 to 200": 6, "200 to 250": 2, "250 to 300": 1, "300 to 350": 0, "350 to 400": 0, "400 to 450": 1, "over 450": 5}, "percent_of_heat_by_branch": {"1": 19, "2": 24, "3": 22, "4": 2, "5": 3, "6": 5, "7 to 39": 25}, "modes_that_carry_the_most_heat": [{"branch": 3, "at": "q = (1/9, 0, 0)", "equivalent_wavevectors": 6, "frequency_cm-1": 43, "speed_km_per_s": 5.3, "lifetime_ps": 8.1, "percent_of_heat": 5.9}, {"branch": 2, "at": "q = (1/9, 0, 0)", "equivalent_wavevectors": 6, "frequency_cm-1": 24, "speed_km_per_s": 3.2, "lifetime_ps": 17, "percent_of_heat": 4.6}, {"branch": 3, "at": "q = (0, 1/9, 1/3)", "equivalent_wavevectors": 6, "frequency_cm-1": 55, "speed_km_per_s": 5.5, "lifetime_ps": 5.7, "percent_of_heat": 3.4}, {"branch": 3, "at": "q = (0, 0, 1/3)", "equivalent_wavevectors": 2, "frequency_cm-1": 33, "speed_km_per_s": 5.9, "lifetime_ps": 17, "percent_of_heat": 3.4}, {"branch": 1, "at": "q = (1/9, 0, 0)", "equivalent_wavevectors": 6, "frequency_cm-1": 23, "speed_km_per_s": 2.9, "lifetime_ps": 15, "percent_of_heat": 3.3}, {"branch": 3, "at": "q = (1/9, 0, 1/3)", "equivalent_wavevectors": 6, "frequency_cm-1": 49, "speed_km_per_s": 5.0, "lifetime_ps": 5.8, "percent_of_heat": 2.9}, {"branch": 2, "at": "q = (1/9, 0, 1/3)", "equivalent_wavevectors": 6, "frequency_cm-1": 32, "speed_km_per_s": 3.3, "lifetime_ps": 12, "percent_of_heat": 2.7}, {"branch": 2, "at": "q = (0, 1/9, 1/3)", "equivalent_wavevectors": 6, "frequency_cm-1": 30, "speed_km_per_s": 3.1, "lifetime_ps": 12, "percent_of_heat": 2.3}], "heat_capacity_weighted_anharmonic_linewidth_percent_of_frequency": 3.6, "cubic_forces_at_classical_thermal_displacements_percent_of_harmonic": 14, "four_phonon_percent_of_heat_carrying_phonons_scattering": 17, "tunnelling_percent_of_conductivity": 16}, "structure": {"cell": {"a": 5.448, "c": 20.258}, "sites": [["Ba", "3a", 0, 0, 0], ["Sr", "6c", 0, 0, 0.208], ["P", "6c", 0, 0, 0.4101], ["O", "6c", 0, 0, 0.3341], ["O", "18h", 0.1541, 0.8459, 0.5636]], "relaxed_in": "r²SCAN", "starting_structure": "a calculated one from the Materials Project"}, "ground_state": {"method": "r²SCAN", "program": "dft", "energy_above_hull_meV_per_atom": 13, "magnetic_order": "none"}, "notes_on_the_results": {"notes": ["The conductivity would be 21% higher without four-phonon scattering, and unchanged in the relaxation-time approximation.", "Our own correction for the longest sound waves, which phono3py's mesh samples poorly, gives 12% of the conductivity.", "The grains' walls are taken to scatter every phonon. The conductivity in grains includes 0.30 W/(m K) of tunnelling, which was calculated again with the walls' scattering added to the modes' widths. The values by axis within one grain include tunnelling.", "Tunnelling isn't calculated again for the mean values without four-phonon scattering and with one isotope of each element, but is held at 0.30 W/(m K).", "By the fitted force constants, the lowest optical mode at Γ is 72 cm⁻¹, moving the atoms mostly perpendicular to c, with 100% of its kinetic energy on O (100% on O2); and the lowest mode of the waves that double the cell, at q = (0, 0, 3/2), is 64 cm⁻¹, moving the atoms mostly perpendicular to c, with 59% of its kinetic energy on Ba, 23% on O (16% on O2) and 10% on P. A mode can be low because its atoms are heavy, so these shares needn't show which atom is held most loosely.", "A separate calculation of its harmonic spectrum, by frozen waves, found no imaginary mode at its own wavevectors."]}, "run_times": {"this_property": ["Drawing of randomly displaced supercells: 1 s on 4 vCPUs (AMD EPYC).", "r²SCAN single point, 48 runs: from 10 s (39 atoms, 6 k-points) to 24 s (65 atoms, 4 k-points) on 4 vCPUs (AMD EPYC), summing to 14 min.", "r²SCAN single point, 44 runs: from 6 s (52 atoms, 2×2×2 k-mesh) to 13 s (65 atoms, 12 k-points) on 16 vCPUs (AMD EPYC), summing to 6.5 min.", "r²SCAN DFPT permittivity and Born charges with their ground state (13 atoms, 108 k-points, further k-points of its own for the field's response): 17 s on 4 vCPUs (Intel Xeon 6975P-C).", "phono3py and FourPhonon, phonon Boltzmann transport with three-phonon scattering and randomly sampled four-phonon processes, after a fit of force constants to given forces (13 atoms, 729 three-phonon q-points): 5.5 min on 16 vCPUs (AMD EPYC).", "Together these used 4.2 vCPU-hours."]}}